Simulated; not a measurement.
{"formula": "CuMnIn4S8", "space_group": "R3m", "property": "magnetic ground state among collinear orders", "method": {"name": "r²SCAN", "program": "dft", "known_error": "On metals of V to Ni other than oxides and halides in our tests, it told rightly whether a magnet has a net moment or is an antiferromagnet in 82 of 96, made strong magnets' net moments 14% too large on average, and gave moments to 13 of 22 that have no magnetic order. Its competing phases and elements may have used one too. Put on one zero, their energies agreed within 0.13 meV per atom in nine of ten, but about one magnetic run in fifty ended in another state."}, "notes": ["The moments are spins alone, and a site's is that within a sphere whose radius is about 0.4 of its atom's shortest bond.", "A label such as S4 counts that element's sites, in the structure's order.", "The polarisation is averaged over about 0.1 eV.", "Without a U, r²SCAN can turn an insulating sulfide or selenide with moments into a metal, as r²SCAN did GaV₄S₈ in our tests, though most such metals had no gap in HSE06 either.", "r²SCAN can give a metal moments that are too large, or that the real one lacks, and can choose the wrong order."], "caution": "Some of these results are doubtful; see the notes after them.", "structure": {"cell": {"a": 7.524, "c": 18.283}, "sites": [["Cu", "3a", 0, 0, 0], ["Mn", "3a", 0, 0, 0.371], ["In", "3a", 0, 0, 0.755], ["In", "9b", 0.1599, 0.8401, 0.2124], ["S", "3a", 0, 0, 0.1291], ["S", "3a", 0, 0, 0.619], ["S", "9b", 0.1511, 0.8489, 0.4597], ["S", "9b", 0.1724, 0.8276, 0.9636]], "relaxed_in": "r²SCAN", "starting_structure": "a calculated one from the Alexandria database"}, "values": {"magnetic_order": "ferromagnetic", "kind_of_order_is_decided_in_this_method": true, "net_moment_μB_per_formula_unit": 4.0, "magnetisation_T": 0.16, "site_moments_μB": {"Cu": -0.15, "Mn": 3.99, "S4": -0.05}, "spin_polarisation_at_fermi_level_percent": 100, "whole_band_gap_of_the_insulating_spin_eV": 1.05, "list_of_orders": [{"order": "parallel spins", "energy_meV_per_magnetic_atom": 0}, {"order": "spins opposed in all of the Mn–Mn pairs at 7.48 Å", "energy_meV_per_magnetic_atom": 17.4}, {"order": "spins opposed in 1/6 of the Mn–Mn pairs at 7.48 Å", "energy_meV_per_magnetic_atom": 28}, {"order": "spins opposed in 1/3 of the Mn–Mn pairs at 7.48 Å", "energy_meV_per_magnetic_atom": 52}]}, "ground_state": {"method": "r²SCAN", "program": "dft", "energy_above_hull_meV_per_atom": 24}, "notes_on_the_results": {"notes": ["By their coarse meshes of k-points, the list's energies can be several meV off.", "This is the lowest state found from seven collinear starts. The list's distances and energies, per Mn, are from rougher runs with fewer k-points, on the structure relaxed from parallel spins. With the two compared states relaxed and with the full k-points, the best other state lies 17.0 meV per Mn higher. The list leaves out further states, from +75 up.", "The Mn ions lie on a symmetry axis and, by a rough count from the net moment, may have their d level partly filled. Uniform strains that split it led to no clearly lower state, but no run started from a Jahn–Teller distortion that alternates from ion to ion. So r²SCAN could have missed a gap that needs such a distortion, or an order of the orbitals or charges.", "The ground state's Fermi level lies about 0.2 eV below a gap of about 0.4 eV, with 1 hole between them for every 14 atoms. It is a half-metal, with its gap in the minority spin."]}}